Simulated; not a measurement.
{"formula": "Ag2SnTe2", "space_group": "Pm", "property": "Bader charges", "method": {"name": "r²SCAN+rVV10, with Bader's analysis of the density", "program": "our DFT code", "known_error": "In our tests on over 100 crystals, our DFT code's and VASP's mean charges of an element differed by 0.01 e in the median, and by about 0.3 e at most, in perchlorates, where our DFT code's match a calculation with all the electrons."}, "notes": ["A Bader charge is not an oxidation state: in a salt it's usually smaller, and in an alloy it also counts how the atoms share the space.", "Our own script averages the atoms' charges, and gives any maximum of the density on a bond between two like atoms of a non-metal or metalloid to those atoms.", "The values leave out spin–orbit coupling.", "The remaining notes are on the crystal's structure and ground state.", "The ground state's two gaps alone don't show whether spin–orbit coupling has inverted the bands.", "r²SCAN+rVV10 puts Cu's and Ag's filled d levels too high, so such a compound's gap is typically 0.6 to 1.1 eV too narrow, and can close.", "With spin–orbit coupling a gap in r²SCAN+rVV10 is usually too narrow, unless the bands are inverted, so it needn't be nearer the real one than the gap without."], "structure": {"cell": {"a": 4.322, "b": 4.471, "c": 7.484, "beta": 106.1}, "sites": [["Ag", "1a", 0, 0, 0], ["Ag", "1b", 0.4829, 0.5, 0.9657], ["Sn", "1a", 0.7437, 0, 0.4204], ["Te", "1a", 0.3459, 0, 0.7318], ["Te", "1b", 0.081, 0.5, 0.2558]], "relaxed_in": "r²SCAN+rVV10", "starting_structure": "a calculated one from the Alexandria database"}, "values": {"mean_charges_e": {"Ag": 0.15, "Sn": 0.71, "Te": -0.51}, "mean_basin_volumes_Å3": {"Ag": 21.2, "Sn": 27.7, "Te": 34.4}}, "ground_state": {"method": "r²SCAN+rVV10", "program": "our DFT code", "energy_above_hull_meV_per_atom": 91, "magnetic_order": "none"}, "run_times": {"this_property": ["Our DFT code, r²SCAN+rVV10 single point with Bader charges (5 atoms, 270 k-points): 28 s on 4 vCPUs (AMD EPYC)."]}}